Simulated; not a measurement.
{"formula": "ScRhP", "space_group": "Pnma", "property": "optical response and colour of a metal", "method": {"name": "r²SCAN", "program": "dft", "known_error": "In our tests on 21 metals, its reflectance near 633 nm missed the measured one by 4 percentage points in the median, but by 19 to 28 in copper, TiN and AuAl₂, and in an earlier test by 38 in VN."}, "notes": ["The spectrum is that of independent particles, without local fields or spin–orbit coupling. The free electrons' damping isn't calculated, but taken as 0.1 eV. The transitions between bands are smeared by 0.1 eV, and their lifetimes, which would smooth peaks and dips, are left out.", "A reflectance is a flat surface's at normal incidence, and the colour is that of its mirror reflection in daylight. They and ε are means over polarisations. The film is free-standing and has that mean ε, and the sunlight is AM1.5G. The sphere is far smaller than the wavelength, and a value for a range is a mean over photon energy. The dip is the lowest clear local minimum from 390 to 750 nm, and its place is only rough.", "The lowest plasmon is taken as the first energy at which ε₁ rises through zero with an ε₂ under 2, or under 5 if that zero is sharp. The strongest peak of energy loss can lie far higher. Over 8 eV ε₁ often grazes zero, so the plasmon can be many eV wide, and another zero could have counted. Its energy hasn't been tested against measurement."], "structure": {"cell": {"a": 6.426, "b": 3.855, "c": 7.308}, "sites": [["Sc", "4c", 0.0272, 0.25, 0.1809], ["Rh", "4c", 0.1526, 0.25, 0.5609], ["P", "4c", 0.269, 0.25, 0.8785]], "relaxed_in": "r²SCAN", "starting_structure": "a calculated one, made by putting other elements into a structure from the Materials Project or the Crystallography Open Database and relaxing it with the learned potential PET-OMat"}, "values": {"unscreened_plasma_energy_of_free_electrons_eV": 2.92, "least_unscreened_plasma_energy_over_polarisations_eV": 2.06, "polarisation_of_plasmon_and_onset": "along b", "lowest_plasmon_eV": 20.07, "interband_onset_eV": null, "reflectance_percent": {"450 nm": 47, "550 nm": 43, "633 nm": 48, "650 nm": 49}, "permittivity_at_633_nm": {"ε1": 6.3, "ε2": 18}, "dip_in_reflectance": {"wavelength_nm": 550, "reflectance_percent": 43}, "interband_ε2": {"0.5 eV": 34, "0.75 eV": 15, "1 eV": 15, "1.25 eV": 17, "1.5 eV": 19, "2 eV": 17, "3 eV": 16, "5 eV": 8.1}, "colour_CIELAB": {"L*": 73, "a*": 3, "b*": -2, "C*": 4}, "sunlight_absorbed_by_an_opaque_piece_percent": 52, "daylight_through_a_10_nm_film_percent": 27, "width_of_hyperbolic_range_eV": 0.0, "absorption_of_a_small_sphere_in_water_um2_per_um3": {"400 to 700 nm": 12, "700 to 1350 nm": 4.8}, "mean_interband_ε2_from_800_to_2500_nm": 18}, "ground_state": {"method": "r²SCAN", "program": "dft", "energy_above_hull_meV_per_atom": 0, "magnetic_order": "none"}, "notes_on_the_results": {"notes": ["The free electrons' plasma energy is 2.92 eV (3.2 along a, 3.3 along b and 2.1 along c). The plasmon is given for light polarised along b, where the crystal conducts best. That polarisation's ε₁ first rises through zero at 0.79 eV, but with an ε₂ of 9.1 that is too damped to count as a plasmon. The lowest zero that is sharp, or has little loss, is the plasmon at 20.07 eV.", "Up to 8 eV, the mean ε₂ of the transitions between bands has a local peak of 19 at 1.7 eV. For light polarised along b, the ε₂ of the transitions between bands is already over 1 at 0.3 eV, the lowest energy that is looked at, so no onset is given. A clear window, in which it stays under 1 just above the plasmon, is looked for only where the plasmon lies under 5 eV.", "At 633 nm, depending on the polarisation, it reflects 46% along a, 49% along b and 48% along c, a contrast of 3 points.", "The absorption of a small sphere of it in water has no strong, clear peak between 0.5 and 5 eV, but rises to 49 μm² per μm³ by 5 eV. The sphere's plasmon needs ε₁ near −3.5 and a small ε₂.", "From 2.98 eV to 4.12 eV, ε₁ is negative for one polarisation and positive for another, and that is the widest of several such stretches. But to count as hyperbolic it has to be larger in size than ε₂ in both, and no such range is 0.05 eV wide. Within that stretch it comes nearest at 3.56 eV, where ε is 3.8 + 11i along a, 0.64 + 13i along b and −1.5 + 13i along c."]}, "run_times": {"this_property": ["r²SCAN single point with independent-particle optics (12 atoms, 320 k-points, 96 empty bands, k·p interpolation between the k-points): 68 min on 4 vCPUs (AMD EPYC)."]}}